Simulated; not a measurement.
{"subject": "Diffusion of one Mn adatom on Ru(10-10)", "series": ["Adatoms on Ru(10-10), in which the adatom changes", "Mn adatoms on metals' hcp (10-10) faces, in which the substrate's metal changes"], "substrate": "The cell has Ru₆₄ and one adatom, in 10.76 × 8.49 Å at 90°, and is 23.3 Å high. It was cut from the hcp crystal (a = 2.691 Å in PBEsol, and r²SCAN+rVV10's c/a of 1.577), with close-packed rows along x, and its lowest 24 atoms are held. The clean slab was relaxed in each semilocal method, also from one random shake, which found nothing lower by over 0.02 eV. No other reconstruction was tried, whatever the real face does.", "method": {"PBEsol": "Plane-wave PAW in the DFT code, with a cutoff of 420 eV (the middle of a smooth one), 3 × 4 k-points shifted off Γ, Gaussian smearing of 0.15 eV extrapolated to zero, and a dipole correction. Spin is collinear, with a free moment. Each site and saddle is converged to 0.03 eV/Å on DFT's own forces, and each saddle's DFT curvature along its path is negative or nearly zero, unless a doubt says otherwise. Forces had an SCF tolerance of 1e-6 eV an atom, which is looser than the default. Each energy had the default, and the program's search for lower electronic states. In a magnetic slab that search keeps the order of the slab's moments.", "r²SCAN+rVV10": "Converged in the same way at its own lattice constant (+0.2%), with a cutoff of 510 eV. Its points began at PBEsol's, and it had no search of its own for other sites or paths.", "RPBE": "Converged in the same way at its own lattice constant (+1.6%), with a cutoff of 420 eV. Its points began at PBEsol's, and it had no search of its own for other sites or paths.", "search": "The learned potential PET-OMat-S v1.0.0, corrected to this case's 19 PBEsol points, proposed the structures. From 10 unlike places it found 1 site and traced 2 paths between sites, and 1 exchange with one surface atom, of which DFT followed the lowest if it came within about 0.6 eV of the hops. Every energy here is DFT's, but which sites a saddle joins, and the stability of each point in other directions, rest on that corrected potential. An exchange that DFT didn't follow can still end far below the adatom's lowest site.", "left_out": "The energies have no zero-point or thermal part, and no spin–orbit coupling. The cell is neutral, and the surface has no defects but those named."}, "known_errors": ["Against 87 measured barriers on flat faces, mostly of metals, r²SCAN+rVV10's median error is 26% (0.08 eV), more often too high than too low, which misses our mark of 20%. Between cases that share an adatom or a substrate and differ by over 0.1 eV, it has the right order in 169 of 186 pairs, with a mean error of 47% of the mean difference. The measurements have errors too, and those of different laboratories sometimes differ severalfold. On the 67 that all three have, the median errors are 25% in r²SCAN+rVV10, 26% in PBEsol and 19% in RPBE.", "Against 26 measured adsorption energies of metal atoms, nearly all on metals, r²SCAN+rVV10's median error is 26% (0.53 eV; always guessing the measured median gives 15%), and it binds too strongly in 21. That misses our mark of 10%.", "A harder search from other starts, begun on another potential, was made for 24 random cases of this sort. It changed none of 31 barriers by over 0.03 eV, and 2 more had a value in only one of the searches. Rearranged structures are only met by chance, and it met one over 0.1 eV below the usual search's lowest in 1 of those cases. In one its lowest site was 1.6 eV (20%) higher.", "In 15 random cases on flat metals, two more layers with a finer k-mesh and more vacuum changed barriers by a mean of 0.01 eV (2% of their mean size) and at most 0.03 eV, and adsorption energies by a mean of 0.04 eV (1% or less of their mean size) and at most 0.14 eV. In 1 case the larger cell gave no barrier. In one more the two cells' lowest sites were unlike structures, 2.8 eV apart.", "In 11 random cases on flat metals, a wider cell changed barriers by a mean of 0.01 eV (3% of their mean size) and at most 0.07 eV, and adsorption energies by a mean of 0.04 eV (1% of their mean size) and at most 0.11 eV. In one more the two cells' lowest sites were unlike structures, 1.1 eV apart."], "meanings": "An adsorption energy is from the clean slab and the free atom, and is negative where the atom binds. A barrier for hopping is the highest saddle on the lowest route that was found from the adatom's lowest site to a copy of it, less that site's energy. A structure counts as rearranged, and not as a site, if an atom of the slab has left its place, or if the adatom lies over 2 Å below where it would touch the slab from above (by covalent radii).", "doubts": ["Some of these results are doubtful; see the notes after them."], "energies_eV": {"barrier for hopping, in the easiest direction": {"PBEsol": 0.143, "r²SCAN+rVV10": 0.142, "RPBE": 0.112}, "barrier for hopping, in any other direction": {"PBEsol": 1.024, "r²SCAN+rVV10": 0.966, "RPBE": 0.816}, "adsorption energy": {"PBEsol": -4.389, "r²SCAN+rVV10": -4.027, "RPBE": -3.393}}, "agreement_between_methods": ["The barrier for hopping spans 0.031 eV among these 3 methods, or 23% of their mean size.", "The adsorption energy spans 0.996 eV among these 3 methods, or 25% of their mean size.", "They agree on the sign of each energy that more than one of them gives."], "rates_per_second": {"about": "At 25, 100, 250 and 400 °C, for crossing one copy of that saddle from the site that its barrier counts from, by transition-state theory with no tunnelling or recrossing. Every method takes PBEsol's prefactors, which treat the adatom alone, on a held slab, as a quantum harmonic oscillator. The prefactors haven't been checked against measurements, and an error of 0.1 eV in a barrier changes a rate 49-fold at 25 °C and 5.6-fold at 400 °C.", "hopping, in the easiest direction": {"prefactor": "3.7e12, 3.7e12, 3.7e12, 3.7e12 (from vibrations of 2.1, 3.7 and 6.0 THz at the site, and 1.9 and 6.9 THz across the saddle)", "note": "The barrier is under 3 kT from 250 °C in RPBE, and from 400 °C in PBEsol and r²SCAN+rVV10. The motion is then no longer by separate hops, and the rate is only a scale.", "PBEsol": "1.4e10, 4.3e10, 1.5e11, 3.1e11", "r²SCAN+rVV10": "1.5e10, 4.4e10, 1.6e11, 3.2e11", "RPBE": "4.7e10, 1.1e11, 3.0e11, 5.3e11", "fastest_over_slowest": "3.3, 2.6, 2, 1.7"}, "hopping, in any other direction": {"prefactor": "2.7e12, 2.7e12, 2.7e12, 2.7e12 (from vibrations of 2.1, 3.7 and 6.0 THz at the site, and 3.3 and 5.4 THz across the saddle)", "PBEsol": "1.3e-5, 4.0e-2, 3.7e2, 5.8e4", "r²SCAN+rVV10": "1.3e-4, 2.4e-1, 1.3e3, 1.6e5", "RPBE": "4.4e-2, 2.6e1, 3.7e4, 2.1e6", "fastest_over_slowest": "3.3e3, 6.4e2, 1.0e2, 36"}}, "routes_in_PBEsol": {"barrier for hopping, in the easiest direction": "The route runs along the close-packed rows. On the corrected potential the route has 1 move, of 2.7 Å, and advances by (2.7, 0.0) Å.", "barrier for hopping, in any other direction": "The route runs across the close-packed rows. On the corrected potential the route has 1 move, of 4.2 Å, and advances by (0.0, 4.2) Å."}, "sites_and_saddles_in_PBEsol": {"lowest site": {"place": "a long bridge, in the trough", "nearest_neighbours_A": "2 Ru at 2.50, 2 Ru at 2.55", "height_over_the_clean_slab's_outermost_atom_A": 1.43, "most_displaced_atom_of_the_slab": "Ru, by 0.03 Å", "adatom's_Bader_charge_e": 0.5, "adatom's_Hirshfeld_moment_muB": 3.72, "cell's_moment_muB": 1.88, "change_in_the_work_function_eV": -0.37, "atoms_around_the_adatom_A": "Mn 0.00 0.00 0.00; Ru -1.37 0.00 -2.09; Ru 1.37 0.00 -2.09; Ru 0.00 2.13 -1.40; Ru 0.00 -2.13 -1.40; Ru 2.69 2.13 -1.40; Ru -2.69 2.13 -1.40; Ru -2.69 -2.13 -1.40; Ru 2.69 -2.13 -1.40"}, "saddle of the hop in the easiest direction": {"energy_over_the_lowest_site_eV": 0.143, "place": "a hollow of the trough", "nearest_neighbours_A": "1 Ru at 2.27", "height_over_the_clean_slab's_outermost_atom_A": 1.48, "most_displaced_atom_of_the_slab": "Ru, by 0.14 Å", "adatom's_Bader_charge_e": 0.5, "adatom's_Hirshfeld_moment_muB": 3.9, "cell's_moment_muB": 2.58, "change_in_the_work_function_eV": -0.36, "adatom's_rough_share_of_the_motion_along_the_path": 0.94, "atoms_around_the_adatom_A": "Mn 0.00 0.00 0.00; Ru 0.00 -0.02 -2.27; Ru 1.31 2.08 -1.44; Ru -1.32 2.08 -1.44; Ru 1.31 -2.13 -1.44; Ru -1.32 -2.13 -1.44; Ru 2.70 -0.02 -2.12; Ru -2.70 -0.02 -2.12"}, "saddle of the hop in another direction": {"energy_over_the_lowest_site_eV": 1.024, "place": "a short bridge, on a row", "nearest_neighbours_A": "1 Ru at 2.37, 1 Ru at 2.38", "height_over_the_clean_slab's_outermost_atom_A": 1.97, "most_displaced_atom_of_the_slab": "Ru, by 0.06 Å", "adatom's_Bader_charge_e": 0.45, "adatom's_Hirshfeld_moment_muB": 4.09, "cell's_moment_muB": 2.8, "change_in_the_work_function_eV": -0.59, "adatom's_rough_share_of_the_motion_along_the_path": 0.97, "atoms_around_the_adatom_A": "Mn 0.00 0.00 0.00; Ru -1.37 0.00 -1.93; Ru 1.40 0.00 -1.93; Ru 0.01 -2.12 -2.61; Ru 0.01 2.12 -2.61; Ru 0.01 0.00 -4.17"}}, "clean_surface": {"work_function_eV": {"PBEsol": 4.86, "r²SCAN+rVV10": 4.87, "RPBE": 4.57}, "top_layer's_d_band_centre_from_the_Fermi_level_eV": {"PBEsol": {"Ru": -1.56}}, "largest_Hirshfeld_moment_of_an_atom_muB": {"PBEsol": 0.0, "r²SCAN+rVV10": 0.99, "RPBE": 0.15}}, "free_atom": {"moment_muB": {"PBEsol": 5.0, "r²SCAN+rVV10": 5.0, "RPBE": 5.0}}, "notes_on_the_results": {"doubts": ["For the clean slab, the program warned in RPBE that it couldn't confirm the electronic state as the lowest.", "The clean slab is magnetic in r²SCAN+rVV10 (up to 0.99 μB on an atom) and RPBE (up to 0.15 μB on an atom), but not in PBEsol. That magnetism may be an error of the functional, which its values then carry."]}, "run_times": ["r²SCAN+rVV10 relaxation of a bulk metal in the DFT code (2 atoms): 12 s on 8 vCPUs (AMD EPYC).", "r²SCAN+rVV10 relaxation of a clean slab (64 atoms): 2,455 s on 16 vCPUs (AMD EPYC).", "PBEsol relaxation of a bulk metal in the DFT code (2 atoms): 8 s on 8 vCPUs (AMD EPYC).", "PBEsol relaxation of a clean slab, 2 runs (64 atoms): 76 to 280 s each on 16 vCPUs (AMD EPYC).", "search for sites and paths on the learned potential PET-OMat-S v1.0.0 (65 atoms): 116 s on 8 vCPUs (AMD EPYC).", "PBEsol single points that steer the search in the DFT code, 3 runs (65 atoms): 99 to 346 s each on 16 vCPUs (AMD EPYC, Intel Xeon).", "search for sites and paths on the learned potential PET-OMat-S v1.0.0, corrected to the DFT points so far, 2 runs (65 atoms): 126 to 130 s each on 8 vCPUs (AMD EPYC, Intel Xeon).", "PBEsol points that settle a minimum, and its search for lower states, in the DFT code (65 atoms): 775 s on 16 vCPUs (Intel Xeon).", "PBEsol points that settle a saddle, and its search for lower states, in the DFT code, 2 runs (65 atoms): 525 to 707 s each on 16 vCPUs (AMD EPYC).", "PBEsol single point of a clean slab, with the search for lower states, in the DFT code (64 atoms): 304 s on 16 vCPUs (AMD EPYC).", "PBEsol states of a free atom in the DFT code (1 atoms): 10 s on 8 vCPUs (AMD EPYC).", "PBEsol single points for the adatom's vibrations in the DFT code, 3 runs (65 atoms): 659 to 1,070 s each on 16 vCPUs (AMD EPYC 9755, Intel Xeon, Intel Xeon Platinum 8124M).", "r²SCAN+rVV10 single point of a clean slab, with the search for lower states, in the DFT code (64 atoms): 709 s on 16 vCPUs (AMD EPYC).", "r²SCAN+rVV10 states of a free atom in the DFT code (1 atoms): 39 s on 8 vCPUs (AMD EPYC).", "r²SCAN+rVV10 points that settle a minimum, and its search for lower states, in the DFT code (65 atoms): 1,648 s on 16 vCPUs (Intel Xeon).", "convergence of a site or saddle in the DFT code, with no result as it ran out of memory: 3,680 s on 16 vCPUs (AMD EPYC).", "r²SCAN+rVV10 points that settle a saddle, and its search for lower states, in the DFT code (65 atoms): 3,072 s on 32 vCPUs (AMD EPYC).", "r²SCAN+rVV10 points that settle a saddle, and its search for lower states, in the DFT code (65 atoms): 1,114 s on 16 vCPUs (AMD EPYC).", "RPBE relaxation of a bulk metal in the DFT code (2 atoms): 8 s on 8 vCPUs (AMD EPYC).", "RPBE relaxation of a clean slab, 2 runs (64 atoms): 275 to 700 s each on 16 vCPUs (AMD EPYC).", "RPBE single point of a clean slab, with the search for lower states, in the DFT code (64 atoms): 971 s on 16 vCPUs (AMD EPYC).", "RPBE states of a free atom in the DFT code (1 atoms): 13 s on 8 vCPUs (AMD EPYC).", "RPBE points that settle a minimum, and its search for lower states, in the DFT code (65 atoms): 1,393 s on 16 vCPUs (Intel Xeon).", "RPBE points that settle a saddle, and its search for lower states, in the DFT code, 2 runs (65 atoms): 1,941 to 4,479 s each on 16 vCPUs (AMD EPYC, Intel Xeon)."]}